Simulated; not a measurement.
{"formula": "Ti0.75Sc0.25Au4", "space_group": "I4/m", "property": "random alloy", "of": {"alloy": "Ti1-xScxAu4", "x": 0.25}, "method": {"name": "r²SCAN on a special quasirandom cell of 80 atoms, at 0 K and without the entropy of mixing", "program": "The DFT code, and icet 4.0 for the arrangement", "known_error": "We have no test on such alloys, and in our tests on eight alloys of two metals, the mixing energy missed the measured or fitted one by 17 meV per atom on average, and by 48 in Cu–Au."}, "notes": ["In our tests two codes' mixing energies differed by up to 1.3 meV per atom, which here would be 0.03 eV in the interaction parameter.", "The cell holds only 4 Sc atoms, so it is a rough stand-in for a random alloy.", "The distances are means over each shared site's 12 nearest atoms."], "values": {"mixing_energy_meV_per_atom": -5.4, "interaction_parameter_eV_per_shared_site": -0.145, "formation_energy_eV_per_atom": -0.381, "net_spin_moment_μB_per_atom": 0.0, "density_g_per_cm3": 16.2, "volume_Å3_per_atom": 17.12, "volume_above_vegards_law_percent": -0.3, "mean_nearest_neighbour_distances_Å": {"Ti–Au": 2.87, "Sc–Au": 2.9}}, "structure": {"cell": {"a": 6.55, "c": 3.991}, "sites": [[{"Ti": 0.75, "Sc": 0.25}, "2a", 0, 0, 0], ["Au", "8h", 0.2061, 0.3952, 0]], "relaxed_in": "r²SCAN", "starting_structure": "one between the relaxed TiAu4 and ScAu4, both begun in the structure of TiAu4, which is a calculated one from the Materials Project"}, "ground_state": {"method": "r²SCAN", "program": "dft", "energy_above_hull_meV_per_atom": 0}, "notes_on_the_results": {"notes": ["The mixing energy takes the end members on the cell's own k-points, and would be −5.6 meV per atom with them on their usual meshes. In our tests on small cells of metals, the k-points left errors of up to 4 meV per atom in the mixing energy.", "The cell's spins were started in the antiferromagnetic order that was found for TiAu4. No other start was tried, so a lower state may exist, and a real alloy's spins may be disordered. The mixing energy is taken from each end member's own lowest state, which for ScAu4 has no moments.", "The cell ended with next to no moment.", "The structure is the supercell's average, in TiAu4's symmetry, and the atoms lie up to 0.04 Å from its sites. A learned potential took the relaxation's first steps, and DFT finished it.", "The formation energy is relative to ω-Ti (lower in r²SCAN than its usual form), hcp Sc (ferromagnetic in r²SCAN, unlike the real metal; the moments lower that metal by about 40 meV per Sc atom) and fcc Au."]}, "run_times": {"this_property": ["r²SCAN single point, 9 runs: from 8 s (5 atoms, 96 k-points, spin-polarised) to 33 s (5 atoms, 1,215 k-points, spin-polarised) on 4 vCPUs, summing to 2.5 min.", "r²SCAN single point, 3 runs (10 atoms, spin-polarised): from 12 s (324 k-points, light settings) to 14 s (648 k-points) on 16 vCPUs (AMD EPYC), summing to 40 s.", "r²SCAN relaxation, 3 runs (spin-polarised): from 9 s to 14 s (both of those: 5 atoms, 500 k-points, 5 steps) on 16 vCPUs (Intel Xeon), summing to 33 s.", "r²SCAN single point with band energies (10 atoms, 648 k-points, bands at 189 k-points, spin-polarised): 19 s on 16 vCPUs (AMD EPYC).", "r²SCAN single point with density of states (10 atoms, 128 k-points, 1,024-point k-mesh for the density of states, spin-polarised): 14 s on 16 vCPUs (AMD EPYC).", "r²SCAN+SOC single point with density of states (10 atoms, 128 k-points, 1,024-point k-mesh for the density of states): 2.8 min on 16 vCPUs (AMD EPYC).", "The learned potential PET-MAD, first guess at the structure, which DFT may not use (5 atoms): 11 s on 4 vCPUs (Intel Xeon).", "r²SCAN single point, 5 runs (5 atoms): from 6 s (96 k-points, spin-polarised) to 12 s (500 k-points, spin-polarised, light settings) on 4 vCPUs (AMD EPYC), summing to 43 s.", "r²SCAN single point, 3 runs: from 17 s (10 atoms, 512 k-points, spin-polarised) to 3.4 min (80 atoms, 4×4×4 k-mesh) on 16 vCPUs, summing to 4.0 min.", "r²SCAN relaxation (5 atoms, 384 k-points, 5 steps): 11 s on 4 vCPUs (AMD EPYC).", "r²SCAN relaxation, 2 runs (80 atoms, 3×3×3 k-mesh, spin-polarised, 6 steps): 20 to 23 min each on 16 vCPUs (AMD EPYC).", "r²SCAN single point with band energies (5 atoms, 500 k-points, bands at 366 k-points): 13 s on 4 vCPUs (AMD EPYC).", "The learned potential PET-OMat, relaxations of the shaken end members, with the choice of their supercell (80 atoms): 24 s on 4 vCPUs (Intel Xeon).", "icet and the learned potential PET-OMat, search for a special quasirandom structure, and its relaxation to start DFT from (80 atoms): 26 s on 4 vCPUs (Intel Xeon).", "Together these used 14 vCPU-hours.", "Of these, the runs added for a random alloy's supercell (methods run: r²SCAN, a learned potential) used 13 vCPU-hours.", "A calculation may also rest on runs that weren't added for it.", "Its runs, timed or not, include those on its pure end members."]}}